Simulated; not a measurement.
{"conductor": "Ag (fcc)", "space_group": "Fm-3m (225)", "shape": "a free-standing (111) film", "atoms_in_the_bare_cut's_repeat": "Ag5", "cover_on_the_upper_face": "Cl", "nominal_thickness_nm_at_r²SCAN's_lattice": 1.19, "series": ["The (111) films of Ag (fcc), with Cl on the upper face", "Covers on the 1.19 nm (111) film of Ag (fcc)"], "about": "The ballistic conductance counts the channels that are open along the current, with the atoms at rest. It's the most that this perfect periodic structure could pass, with ideal contacts, and isn't a resistivity: a real line conducts far less once it's longer than a mean free path, and roughness can scatter its surface's states most.", "method": "Plane-wave PAW DFT in VASP, in r²SCAN, PBEsol and RPBE, at 450 eV, with the datasets Cl and Ag, about 13 Å of vacuum and no dipole correction. The structure is r²SCAN's, and in PBEsol and RPBE it's scaled evenly to that method's own bulk volume, without being relaxed again. The self-consistent run, which gives the work function, has a Gaussian smearing of 0.06 eV, and k-points that span 96 Å or more. In its fixed potential we took the bands and their slopes at 1144 k-points in r²SCAN, on a mesh that is 3 times as fine near the Fermi level. Our own script then continued each level linearly across its cell of that mesh, found the chemical potential at 300 K, and averaged the number of open channels over the electrons' energies. The bulk's values are calculated likewise, along the same direction. The nominal thickness is that of a layer that holds the conductor's atoms at the bulk's mean volume for an atom. The adsorption energy is over the bare film and half of a molecule of Cl2, at 0 K and with no zero-point energy, so a negative one binds. 1 fΩ m² is 10⁻¹⁵ Ω m², and one quantum is 77.5 µS.", "structure_found_by": "It's a flat cut through the crystal. It keeps r²SCAN's bulk lattice along its plane, in the shortest repeat. PBEsol relaxed all its atoms, both as cut and from a shaken start with no symmetry. The shaken one ended no lower, to within 4 meV, so r²SCAN then relaxed the other. Longer repeats and other packings weren't searched, so it needn't be the lowest form, and a real film might reconstruct or break up. One Cl atom in each 2 of those repeats was then set on the upper face at 6 places in turn, and the whole film was shaken and relaxed in PBEsol. Those ended up to 0.01 eV apart, and r²SCAN relaxed the lowest, in any symmetry that it nearly had and that cost it no energy. Other coverages, other orders and starts beneath the face weren't tried. The cover has one atom in every 2 repeats of the bare film, or 6.9 per nm². It's perfectly ordered, so it changes the bands but scatters nothing. Its atoms lie 2.9 Å apart, in rows that are 5.0 Å apart and run at 60° to [10-1] and 30° to [1-21]. r²SCAN's relaxation has 0.1 eV of smearing, and k-points that span 40 Å or more. With those it also tried a start with parallel moments and one with mixed signs. No moment of 0.1 μB stayed that lowers the cell by 3 meV, so the final runs start with no spin.", "tests": "Our sums gave free electrons' exact conductance within 1% in one, two and three dimensions, but they can miscount at a node or a small gap, usually upwards, unless the mesh there is very fine. Several metals' bulk conductances are within about 1% of those that a second code, our DFT code, gave by another method, and CoSi's and CuAl2's within 3%. A finer mesh moved most tested bulks' by at most about 1%. In seven films, of Cu, Ru, Mo, NiAl, MoP, CoSi and NbAs, a cutoff of 600 eV, 5 Å more vacuum, denser k-points or a finer mesh for the bands moved r²SCAN's conductance by at most 1.1%, its excess energy by 0.4% and its work function by 0.03 eV (0.7%). ", "lab_check": "The conductance hasn't been checked against measurements. The work functions missed our check, on 24 clean faces of ten elements, in films of 1.5 nm or more, against Derry, Kern and Worth's recommended values (as arXiv:1902.07811 quotes them). On average r²SCAN's were 0.28 eV (5.9%) off, PBEsol's 0.20 eV (4.2%) and RPBE's 0.41 eV (8.7%), mostly too low, where our mark was 5%. Their changes between faces were 38 to 43% off, against a mark of 35%, though about 89% had the right sign.", "results": {"r²SCAN": {"ballistic_conductance_along": {"[10-1]": {"in_quanta_of_2e2_over_h_per_nm_of_width": 9.96, "per_area_of_the_cross_section_per_fOhm_m2": 0.651, "the_bulk's_per_fOhm_m2": 0.907, "over_the_bulk's": 0.718, "over_the_bare_film's": 0.699, "quanta_with_the_chemical_potential_shifted_by_eV": {"-0.2": 10.3, "-0.1": 10.1, "+0.1": 9.77, "+0.2": 9.28}, "conductivity_over_the_bulk's_if_all_states_had_one_lifetime": 0.523}, "[1-21]": {"in_quanta_of_2e2_over_h_per_nm_of_width": 11.3, "per_area_of_the_cross_section_per_fOhm_m2": 0.737, "the_bulk's_per_fOhm_m2": 0.868, "over_the_bulk's": 0.849, "over_the_bare_film's": 0.84, "quanta_with_the_chemical_potential_shifted_by_eV": {"-0.2": 12.1, "-0.1": 11.6, "+0.1": 11.0, "+0.2": 10.3}, "conductivity_over_the_bulk's_if_all_states_had_one_lifetime": 0.616}}, "density_of_states_at_the_chemical_potential_per_eV_and_atom_of_the_conductor": 0.382, "the_bulk's_density_of_states": 0.258, "mean_of_the_two_faces'_work_functions_eV": 5.24, "adsorption_energy_eV_per_atom": -1.24}, "PBEsol": {"lengths_scaled_by": 0.9872, "ballistic_conductance_along": {"[10-1]": {"in_quanta_of_2e2_over_h_per_nm_of_width": 9.96, "per_area_of_the_cross_section_per_fOhm_m2": 0.659, "the_bulk's_per_fOhm_m2": 0.925, "over_the_bulk's": 0.713, "over_the_bare_film's": 0.708, "quanta_with_the_chemical_potential_shifted_by_eV": {"-0.2": 10.5, "-0.1": 10.2, "+0.1": 9.41, "+0.2": 9.3}, "conductivity_over_the_bulk's_if_all_states_had_one_lifetime": 0.485}, "[1-21]": {"in_quanta_of_2e2_over_h_per_nm_of_width": 11.6, "per_area_of_the_cross_section_per_fOhm_m2": 0.767, "the_bulk's_per_fOhm_m2": 0.886, "over_the_bulk's": 0.867, "over_the_bare_film's": 0.883, "quanta_with_the_chemical_potential_shifted_by_eV": {"-0.2": 12.4, "-0.1": 11.9, "+0.1": 10.9, "+0.2": 10.7}, "conductivity_over_the_bulk's_if_all_states_had_one_lifetime": 0.575}}, "density_of_states_at_the_chemical_potential_per_eV_and_atom_of_the_conductor": 0.406, "the_bulk's_density_of_states": 0.262, "mean_of_the_two_faces'_work_functions_eV": 5.21, "adsorption_energy_eV_per_atom": -1.08}, "RPBE": {"lengths_scaled_by": 1.0253, "ballistic_conductance_along": {"[10-1]": {"in_quanta_of_2e2_over_h_per_nm_of_width": 9.9, "per_area_of_the_cross_section_per_fOhm_m2": 0.631, "the_bulk's_per_fOhm_m2": 0.867, "over_the_bulk's": 0.728, "over_the_bare_film's": 0.71, "quanta_with_the_chemical_potential_shifted_by_eV": {"-0.2": 10.2, "-0.1": 9.96, "+0.1": 9.73, "+0.2": 9.33}, "conductivity_over_the_bulk's_if_all_states_had_one_lifetime": 0.55}, "[1-21]": {"in_quanta_of_2e2_over_h_per_nm_of_width": 11.3, "per_area_of_the_cross_section_per_fOhm_m2": 0.719, "the_bulk's_per_fOhm_m2": 0.829, "over_the_bulk's": 0.867, "over_the_bare_film's": 0.85, "quanta_with_the_chemical_potential_shifted_by_eV": {"-0.2": 11.9, "-0.1": 11.4, "+0.1": 10.8, "+0.2": 10.1}, "conductivity_over_the_bulk's_if_all_states_had_one_lifetime": 0.659}}, "density_of_states_at_the_chemical_potential_per_eV_and_atom_of_the_conductor": 0.403, "the_bulk's_density_of_states": 0.284, "mean_of_the_two_faces'_work_functions_eV": 5.09, "adsorption_energy_eV_per_atom": -0.8}}, "agreement_on_the_conductance_per_area": {"[10-1]": {"range_across_methods_as_percent_of_their_mean": 4, "it_is": "below the bulk's in every method"}, "[1-21]": {"range_across_methods_as_percent_of_their_mean": 7, "it_is": "below the bulk's in every method"}}, "inside_the_film": {"about": "In r²SCAN. The shares of the conductance along [10-1] weigh each state by its projections on the atoms' spheres, which favour d orbitals.", "layers": 5, "spacings_of_the_top_layers_in_the_bulk_and_here_A": [[2.37, 2.342], [2.37, 2.379], [2.37, 2.365]], "the_cover": {"atoms_per_nm2": 6.9, "height_over_the_conductor's_highest_atom_A": 1.93, "bonds_within_1.25_times_its_shortest_A": {"Ag": [2.51, 2.64, 2.64]}, "percent_of_the_conductance": 9.1}, "percent_of_the_conductance_by_layer_from_the_top": [["Ag2", 14.1], ["Ag2", 18.6], ["Ag2", 19.9], ["Ag2", 19.4], ["Ag2", 18.9]]}, "structure_in_r²SCAN": {"repeat_A": [[4.3541, 2.5138, 0.0], [-1.4514, 2.5138, 0.0]], "currents'_directions": {"[10-1]": [1.0, 0.0, 0.0], "[1-21]": [0.0, -1.0, 0.0]}, "atoms_A": [["Ag", 1.59, 0.918, 7.541], ["Ag", 0.132, 0.077, 9.903], ["Ag", 3.018, 1.743, 12.268], ["Ag", 1.564, 0.903, 14.674], ["Ag", 0.143, 0.083, 16.952], ["Ag", 3.04, 3.431, 7.535], ["Ag", 1.587, 2.592, 9.896], ["Ag", 4.483, 4.265, 12.262], ["Ag", 3.015, 3.417, 14.614], ["Ag", 1.524, 2.556, 17.02], ["Cl", -1.176, -0.679, 18.947]]}, "notes_on_the_results": {"doubts": ["Cl atoms this close in their rows probably repel one another, so they bind more weakly than in a sparser cover, and their overlap may be much of the change in conductance."]}, "run_times": ["r²SCAN relaxation of a bulk crystal, in VASP (1 atoms): 16 s on 16 vCPUs (Intel Xeon).", "r²SCAN bands of a bulk crystal, in VASP (1 atoms): 154 s on 16 vCPUs (AMD EPYC).", "PBEsol relaxation of a bulk crystal, in VASP, 2 runs (1 atoms): 5 to 8 s each on 16 vCPUs (Intel Xeon).", "PBEsol bands of a bulk crystal, in VASP (1 atoms): 69 s on 16 vCPUs (AMD EPYC).", "RPBE relaxation of a bulk crystal, in VASP, 2 runs (1 atoms): 6 to 12 s each on 16 vCPUs (Intel Xeon).", "RPBE bands of a bulk crystal, in VASP (1 atoms): 113 s on 16 vCPUs (Intel Xeon).", "PBEsol relaxation of a film, in VASP, 9 runs (5 to 11 atoms): 62 to 1,547 s each on 16 vCPUs (AMD EPYC, Intel Xeon).", "r²SCAN relaxation of a film, in VASP, 2 runs (5 to 11 atoms): 135 to 872 s each on 16 vCPUs (AMD EPYC).", "r²SCAN single point of a film, in VASP, 5 runs (5 to 11 atoms): 100 to 1,073 s each on 16 vCPUs (AMD EPYC, Intel Xeon).", "r²SCAN bands of a film, in VASP, 2 runs (5 to 11 atoms): 1,050 to 8,905 s each on 16 vCPUs (AMD EPYC, Intel Xeon).", "r²SCAN single point of a bulk crystal, in VASP (1 atoms): 225 s on 16 vCPUs (Intel Xeon).", "PBEsol bands of a film, in VASP, 2 runs (5 to 11 atoms): 706 to 3,069 s each on 16 vCPUs (AMD EPYC, Intel Xeon).", "PBEsol single point of a bulk crystal, in VASP (1 atoms): 108 s on 16 vCPUs (AMD EPYC).", "RPBE bands of a film, in VASP, 2 runs (5 to 11 atoms): 696 to 8,236 s each on 16 vCPUs (AMD EPYC, Intel Xeon).", "RPBE single point of a bulk crystal, in VASP (1 atoms): 124 s on 16 vCPUs (AMD EPYC).", "r²SCAN relaxation of a molecule, in VASP, 2 runs (2 atoms): 20 to 36 s each on 16 vCPUs (Intel Xeon).", "r²SCAN single point of a molecule, in VASP (2 atoms): 18 s on 16 vCPUs (AMD EPYC).", "PBEsol single point of a film, in VASP (5 atoms): 148 s on 16 vCPUs (AMD EPYC).", "PBEsol relaxation of a molecule, in VASP, 2 runs (2 atoms): 10 to 11 s each on 16 vCPUs (Intel Xeon).", "PBEsol single point of a molecule, in VASP (2 atoms): 6 s on 16 vCPUs (Intel Xeon).", "RPBE single point of a film, in VASP (5 atoms): 232 s on 16 vCPUs (AMD EPYC).", "RPBE relaxation of a molecule, in VASP, 2 runs (2 atoms): 8 to 14 s each on 16 vCPUs (AMD EPYC).", "RPBE single point of a molecule, in VASP (2 atoms): 9 s on 16 vCPUs (AMD EPYC)."]}